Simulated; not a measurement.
{"formula": "Ba4Bi2O", "space_group": "I4/mmm", "property": "Seebeck coefficient against doping and temperature", "of": {"carriers": "electrons"}, "method": {"name": "Boltzmann equation at a constant relaxation time, on HSE06's bands with spin–orbit coupling, as our own script fitted them to its levels and r²SCAN's", "program": "The DFT code and BoltzTraP2 26.3.1", "known_error": "In our tests on 16 doped crystals with gaps under 1 eV in r²SCAN, it missed 66 measured coefficients by 20 μV/K in the median, and nine in ten by under 70. Our checks add no k-points between the lines that a note describes, so a value can occasionally be off by several times what they show, above all where many bands cross near an edge, as in a supercell."}, "notes": ["Each mass is that of one parabolic band with as many electrons and the same conductivity or Seebeck coefficient. Those are of the electrons alone, and count the undoped crystal's own among them.", "The values without an axis are for grains of all orientations side by side.", "While one sign of carrier conducts, the coefficient depends on how the relaxation time changes with energy, and not on its length. The second set of values has scattering in proportion to the density of states, which in doped crystals missed measurements by more, nearly always falling short, and sometimes had the wrong sign.", "Doping only moves the Fermi level in the static crystal's bands, which is crude at 10²¹ per cm³. Phonon drag and polarons are left out, and whether the crystal can be so doped or so heated isn't calculated.", "The remaining notes are on the crystal's structure and ground state.", "The ground state's two gaps alone don't show whether spin–orbit coupling has inverted the bands.", "Without spin–orbit coupling, the gap in r²SCAN+rVV10 of a compound of Pb, Bi or Po can be far wider than the real one, as it is in PbTe and Bi₂Te₃.", "With spin–orbit coupling a gap in r²SCAN+rVV10 is usually too narrow, unless the bands are inverted, so it needn't be nearer the real one than the gap without."], "caution": "Some of these results are doubtful; see the notes after them.", "structure": {"cell": {"a": 5.285, "c": 18.475}, "sites": [["Ba", "4c", 0, 0.5, 0], ["Ba", "4e", 0, 0, 0.1693], ["Bi", "4e", 0, 0, 0.3615], ["O", "2a", 0, 0, 0]], "relaxed_in": "r²SCAN+rVV10", "starting_structure": "a calculated one from the Open Quantum Materials Database"}, "values": {"net_doping_per_cm3": [1e+18, 1e+19, 1e+20, 1e+21], "seebeck_coefficient_microvolt_per_K": {"300 K": [-303, -132, -43, null], "600 K": [-386, -218, -84, null], "900 K": [-128, -268, -128, null]}, "seebeck_coefficient_with_scattering_by_density_of_states_microvolt_per_K": {"300 K": [-247, -80, -12, null], "600 K": [-326, -151, -24, null], "900 K": [-171, -194, -45, null]}, "seebeck_coefficient_by_axis_microvolt_per_K": {"a": {"300 K": [-302, -130, -43, null], "600 K": [-383, -217, -85, null], "900 K": [-112, -266, -129, null]}, "c": {"300 K": [-321, -147, -42, null], "600 K": [-417, -230, -72, null], "900 K": [-345, -281, -118, null]}}, "conductivity_over_relaxation_time_1e18_per_ohm_m_s": {"300 K": [0.14, 1.3, 8.5, null], "600 K": [0.12, 1.1, 8.0, null], "900 K": [0.25, 0.94, 7.1, null]}, "conductivity_over_relaxation_time_by_axis_1e18_per_ohm_m_s": {"a": {"300 K": [0.19, 1.7, 11, null], "600 K": [0.16, 1.5, 11, null], "900 K": [0.35, 1.3, 9.6, null]}, "c": {"300 K": [0.034, 0.33, 2.8, null], "600 K": [0.032, 0.31, 2.5, null], "900 K": [0.054, 0.27, 2.1, null]}}, "undoped_seebeck_coefficient_microvolt_per_K": {"300 K": 82, "600 K": 37, "900 K": 13}, "undoped_seebeck_coefficient_with_scattering_by_density_of_states_microvolt_per_K": {"300 K": -165, "600 K": -106, "900 K": -80}, "undoped_seebeck_coefficient_by_axis_microvolt_per_K": {"a": {"300 K": 117, "600 K": 63, "900 K": 31}, "c": {"300 K": -682, "600 K": -450, "900 K": -296}}, "undoped_conductivity_over_relaxation_time_1e18_per_ohm_m_s": {"300 K": 0.00011, "600 K": 0.029, "900 K": 0.24}, "undoped_conductivity_over_relaxation_time_by_axis_1e18_per_ohm_m_s": {"a": {"300 K": 0.00016, "600 K": 0.042, "900 K": 0.33}, "c": {"300 K": 1.4e-05, "600 K": 0.0044, "900 K": 0.04}}, "undoped_carriers_of_each_sign_per_cm3": {"300 K": 360000000000000.0, "600 K": 1.2e+17, "900 K": 1.2e+18}, "fermi_level_above_the_conduction_band_bottom_eV": {"300 K": [-0.02, 0.06, 0.25, null], "600 K": [-0.11, 0.02, 0.23, null], "900 K": [-0.19, -0.05, 0.2, null]}, "conductivity_mass_in_electron_masses": {"300 K": [0.2, 0.23, 0.33, null], "600 K": [0.25, 0.26, 0.35, null], "900 K": [0.3, 0.31, 0.4, null]}, "seebeck_mass_in_electron_masses": {"300 K": [0.23, 0.24, 0.31, null], "600 K": [0.25, 0.26, 0.32, null], "900 K": [0.29, 0.29, 0.35, null]}, "highest_power_factor_over_relaxation_time_1e10_W_per_m_K2_s": {"300 K": 2.2, "600 K": 7.3, "900 K": 19}, "doping_at_that_power_factor_per_cm3": {"300 K": 9e+18, "600 K": 6e+20, "900 K": 7e+20}, "seebeck_coefficient_at_that_power_factor_microvolt_per_K": {"300 K": -141, "600 K": -56, "900 K": -87}, "with_a_coefficient_of_at_least_100_microvolt_per_K": {"highest_power_factor_over_relaxation_time_1e10_W_per_m_K2_s": {"600 K": 6.2, "900 K": 12}, "doping_at_that_power_factor_per_cm3": {"600 K": 4e+19, "900 K": 2e+20}, "seebeck_coefficient_at_that_power_factor_microvolt_per_K": {"600 K": -128, "900 K": -100}}, "gap_of_these_bands_eV": 0.48}, "ground_state": {"method": "r²SCAN+rVV10", "program": "dft", "energy_above_hull_meV_per_atom": 0, "magnetic_order": "none"}, "notes_on_the_results": {"notes": ["The bands are r²SCAN's, corrected by a fit to HSE06's own levels at 40 k-points. Near the edges the fit misses a point that is left out of it by about 5 meV, on average.", "The bands have a gap of 0.48 eV, against a gap of 0.36 eV in r²SCAN with spin–orbit coupling.", "Within 0.3 eV of their bottom, the conduction bands have minima at the zone-boundary point k = (0, 0, 1) (one valley). Here k is in the reciprocal axes of the conventional cell. Valleys with a barrier of under 15 meV between them count as one. Where two bands cross, the interpolation can make the crossing look like a valley.", "The sums count the calculated bands' states within 1.2 eV of the band edges, with BoltzTraP2's limit on the Fermi function's argument (fd._FD_XMAX) set to 60. For the second set, our script finds the mean squared velocity at each energy in bins of 0.005 meV, on up to eight randomly shifted k-meshes.", "BoltzTraP2 interpolated the bands from 199 k-points that symmetry leaves distinct, and misses further points near the edges by about 1 meV. The crystal's lattice planes lie up to 9.2 Å apart, so each k-point near a band edge was put on a line of 12 across the zone, at right angles to those planes. As a check, the sums were repeated with lines of half as many, and with a Fourier series that is smoother from one line to the next, each time with other random shifts. That changes the given tables of Seebeck coefficients and conductivities by 1% or less, with a coefficient's size taken as at least 86 μV/K and at most 500.", "The undoped crystal's own electrons and holes change the coefficient by 10 μV/K or more up to 10¹⁸ per cm³ at 600 K and up to 10¹⁹ at 900 K, and the second set's often at heavier doping and lower temperature too. Those values hang on the gap, and on giving electrons and holes the same relaxation time.", "The undoped values hang on the gap, and the coefficient above all on the assumption that electrons and holes have the same relaxation time. At 300, 600 and 900 K the two sets disagree even in its sign, so the bands alone don't settle it. At 300 K they hold only for a perfect crystal, since a real one's defects can outnumber so few carriers.", "A null Seebeck coefficient at one doping is where the Fermi level would lie over 0.5 eV beyond the gap, which wasn't calculated.", "The highest power factor is sought among the dopings of 10¹⁷ to 10²¹ per cm³ that give the coefficient the carriers' own sign, and leave the Fermi level within 0.5 eV of the gap. At 600 and 900 K it is still rising at one of those limits. At 600 and 900 K its coefficient is under 100 μV/K in size, so the carriers' own conduction of heat would leave a poor thermoelectric."]}, "run_times": {"this_property": ["r²SCAN single point, 2 runs (7 atoms): 6 s (36 k-points) and 8 s (147 k-points) on 4 vCPUs (AMD EPYC).", "r²SCAN single point with band energies, 2 runs (7 atoms, 100 k-points): 7 s (bands at 3 k-points) and 14 s (bands at 59 k-points) on 4 vCPUs (AMD EPYC).", "r²SCAN+SOC single point with band energies, 5 runs (7 atoms, 64 k-points): from 10 s (bands at 20 k-points) to 16 s (bands at 43 k-points) on 16 vCPUs (AMD EPYC), summing to 59 s.", "r²SCAN+SOC single point with band energies (7 atoms, 64 k-points, bands at 6 k-points): 17 s on 4 vCPUs (AMD EPYC).", "Gaussian-process model of a hybrid's correction to the bands, 3 runs: 1 to 2 s each on 4 vCPUs (AMD EPYC), summing to 4 s.", "HSE06+SOC single point with band energies, 2 runs (7 atoms, 25 k-points, light settings): 68 s (bands at 19 k-points) and 76 s (bands at 15 k-points) on 16 vCPUs (AMD EPYC).", "r²SCAN+SOC single point with band energies (7 atoms, 64 k-points, bands at 97 k-points): 25 s on 16 vCPUs (Intel Xeon).", "BoltzTraP2, band interpolation and Boltzmann transport, 3 runs (7 atoms, 10 bands): from 12 s (199 irreducible k-points) to 15 s (159 irreducible k-points) on 4 vCPUs (AMD EPYC), summing to 42 s.", "BoltzTraP2, band interpolation and search for valleys (7 atoms, 10 bands, 108 irreducible k-points): 5 s on 4 vCPUs (AMD EPYC).", "Together these used 68 vCPU-minutes."]}}